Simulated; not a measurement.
{"guest": "I", "face": "CsCl-type RuSi(110)", "about": "I in place of Ru, from the face inwards. That bears on whether it gathers at the face of a growing film of RuSi, or is buried in it. The face was cut from the crystal with a = 2.93 Å, with Ru and Si outermost.", "method": "Plane-wave PAW DFT in VASP 6.6.1, with its usual datasets at 450 eV. rev-vdW-DF2 made the structures, from the proposals of the learned potential PET-MAD. RPBE, BEEF-vdW and r²SCAN+rVV10 are single points on those, with all lengths scaled to each one's own lattice. The face is an ideal one, in a small cell with no other defect, and energies are electronic unless they say otherwise. The slab is Ru36Si36, 10.4 Å thick with its lowest 24 atoms held, in a cell of 0.73 nm² by 23.9 Å. Its k-mesh is 3×3 for structures and 4×4 shifted for energies, which are extrapolated from a Gaussian smearing of 0.2 eV, and have a dipole correction. The slab's runs have no spin, and each state was tested for a magnet from one start in rev-vdW-DF2. Against rev-vdW-DF2's, lengths are +0.6% in RPBE, +0.3% in BEEF-vdW, -0.6% in r²SCAN+rVV10. The guest is counted from HI less ½ H2, in the gas, and the atom that it replaces from solid Ru, which needn't be in equilibrium with this compound.", "search": "One Ru atom was replaced in each of 3 of its planes. At each site, PET-MAD relaxed 32 starts up to 1.5 Å off the site, and DFT the lowest one or two that stayed within 2.4 Å of it and left the other atoms on theirs. Any structure in which whole planes of the film had slid was set aside, even if lower, since these values are for the unfaulted film. The guest may be lower between the atoms, on top of the face, or where a neighbour has filled the site, none of which is sought here, and nor is any barrier.", "known_errors": ["Our check against measurements, mostly quoted ones, had only lone atoms in pure metals, with no halogen and only two on a lattice site. It added the interstitials' zero-point energies. For the deepest H's energy against the enthalpy of solution in the bulk, in 14 cases (H), rev-vdW-DF2 was off by a mean 0.11 eV (24% of their mean size), and by 21% in the changes between them, which met our mark. The first figure is 42% in RPBE, 52% in BEEF-vdW and 23% in r²SCAN+rVV10. For the face's state against the deepest, beside the enthalpy of segregation, in 15 cases (C, S, Si and H), rev-vdW-DF2 was off by a mean 0.29 eV (23% of their mean size), and by 56% in the changes between them, which missed our mark. The first figure is 25% in RPBE, 25% in BEEF-vdW and 30% in r²SCAN+rVV10. Those on a lattice site were off by 0.70 eV (50%) and 0.75 eV (79%), against measurements that we had marked beforehand as weak.", "In random samples, the differences between a case's states and tops moved by a mean 0.01 eV (1% of their mean size) and at most 0.10 eV, in 174 cases, with two more k-points each way in rev-vdW-DF2. Lone atoms' formation energies then moved by a mean 0.01 eV (1% of their mean size) and at most 0.14 eV, in 171 cases. The Bader charges' grid wasn't tested.", "Our DFT code, a second code with its own datasets, differed on the energies between states and tops by a mean 0.02 eV (1% of their mean size) and at most 0.14 eV, in 122 cases, and in r²SCAN+rVV10 by a mean 0.02 eV (1% of their mean size) and at most 0.15 eV, in 122 cases. It didn't repeat the formation energies.", "On lattice sites, a larger slab moved those differences in rev-vdW-DF2 by a mean 0.11 eV (13% of their mean size) and at most 0.53 eV, in 18 cases, and the formation energies by a mean 0.09 eV (5% of their mean size) and at most 0.59 eV, in 20 cases.", "Between the atoms, a larger slab moved those differences in rev-vdW-DF2 by a mean 0.08 eV (4% of their mean size) and at most 0.37 eV, in 9 cases, and the formation energies by a mean 0.05 eV (4% of their mean size) and at most 0.20 eV, in 9 cases.", "With three times the starts, on the same potential, 1 of 119 states and 1 of 15 tops were new or over 0.05 eV lower."], "sites": [{"site_under_the_outermost_atoms_Å": 0.2, "outcome": "No minimum was found with the guest on that site. DFT's starts ended 2 with the guest over 2.4 Å from the site."}, {"site_under_the_outermost_atoms_Å": 2.2, "outcome": "No minimum was found with the guest on that site. DFT's starts ended 2 with the guest over 2.4 Å from the site."}, {"site_under_the_outermost_atoms_Å": 4.2, "the_guest_lies": "in the site", "formation_energy_eV": {"rev-vdW-DF2": 7.19, "RPBE": 7.89, "BEEF-vdW": 7.64, "r²SCAN+rVV10": 8.57, "range": "1.38 eV, 18% of their mean size", "signs": "agree"}, "in_rev-vdW-DF2": {"move_off_the_site_Å": 0.18, "height_over_the_clean_face's_outermost_atoms_Å": -4.06, "nearest_neighbours_Å": {"Si": [2.71, 2.71, 2.75, 2.75, 2.79, 2.79, 2.82, 2.82], "Ru": [2.81, 2.81, 2.94, 2.94, 3.05, 3.05]}, "bader_charge_e": -0.11, "largest_move_of_a_film_atom_Å": 0.36, "it_and_its_neighbours_Å": "I 0.00 0.00 -4.06; Si -1.53 -2.24 -4.16; Si 1.53 2.24 -4.16; Si -2.64 0.76 -4.15; Si 2.64 -0.76 -4.15; Si 0.53 -1.50 -1.77; Si -0.53 1.50 -1.77; Ru -1.92 -0.68 -2.12; Ru 1.92 0.68 -2.12; Si -0.52 1.47 -6.41; Si 0.52 -1.47 -6.41; Ru -0.99 2.77 -4.19; Ru 0.99 -2.77 -4.19; Ru -1.96 -0.69 -6.29; Ru 1.96 0.69 -6.29"}}], "run_times": ["rev-vdW-DF2 single points on a crystal at several volumes in VASP, 2 runs (2 atoms): 370 s each on 16 vCPUs (AMD EPYC).", "RPBE single points on a crystal at several volumes in VASP, 2 runs (2 atoms): 31 to 45 s each on 16 vCPUs (AMD EPYC).", "BEEF-vdW single points on a crystal at several volumes in VASP, 2 runs (2 atoms): 384 to 431 s each on 16 vCPUs (AMD EPYC).", "r²SCAN+rVV10 single points on a crystal at several volumes in VASP, 2 runs (2 atoms): 89 to 132 s each on 16 vCPUs (AMD EPYC).", "a search with the learned potential PET-MAD, 4 runs (72 atoms): 55 to 125 s each on 16 vCPUs (AMD EPYC).", "rev-vdW-DF2 relaxation of a slab in VASP, with the learned potential PET-MAD choosing the steps, 7 runs (72 atoms): 968 to 6,531 s each on 16 vCPUs (AMD EPYC, Intel Xeon).", "rev-vdW-DF2 single point on a slab in VASP, with Bader's charges by critic2, 2 runs (72 atoms): 657 to 958 s each on 16 vCPUs (AMD EPYC).", "RPBE, BEEF-vdW and r²SCAN+rVV10 single points on a slab in VASP, 2 runs (72 atoms): 2,927 to 3,204 s each on 16 vCPUs (AMD EPYC, Intel Xeon).", "rev-vdW-DF2 test for spin in VASP, 2 runs (72 atoms): 1,955 to 4,299 s each on 16 vCPUs (AMD EPYC).", "rev-vdW-DF2 relaxation of a molecule, and its single points in four functionals, in VASP, 2 runs (2 atoms): 132 to 291 s each on 16 vCPUs (AMD EPYC, Intel Xeon)."]}